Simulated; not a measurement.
{"material": "amorphous Si₁₂Se₈₈", "family": "infrared chalcogenide glasses", "design": {"base": "Se", "second": "Si", "second_percent": 12, "third": null, "third_percent": 0, "fourth": null, "fourth_percent": 0}, "nominal_atomic_percent": {"Se": 88.0, "Si": 12.0}, "method": "One cell of this glass, which learned potentials quenched from the melt and DFT then relaxed. One cell's values scatter about the glass's. The melts were cooled under a load, which was chosen to bring six trial glasses near their measured densities. So fast a quench leaves more disorder than a real glass has, and the composition may really crystallise or unmix. VASP then calculated the cells in r²SCAN+rVV10 at one k-point, without spin. A cell counts as relaxed if no force is over 0.15 eV/Å. A learned potential proposes how the ions follow a strain or a field, and directions in which it slides are pinned. That can leave one cell's modulus a fifth too high. The moduli are Voigt's averages, an upper bound. Neighbours are counted within 0.4 Å of the sum of their covalent radii but not across four-membered rings, and their means are over the atoms. The mean bond length averages each kind of bond's median. The formation energy is from the elements' crystals and molecules, whose runs had their own cutoff and k-meshes, with no correction. The electrons' responses are plain r²SCAN's. The spectrum is of independent electrons on a finer mesh, with the empty bands raised by HSE06's shift. Tauc's line is fitted where α is 100,000 to 400,000 per cm. The index is at 1550 nm, from that spectrum alone. The index leaves out the defects' absorption, below the Tauc gap or under 0.25 eV in r²SCAN. A nearly gapless cell's index can be a fifth from the others'.", "check_against_measurements": {"summary": "Against measurements on chalcogenide films and glasses, this method's mean error, and its root-mean-square error in a change, were: density 3% low and 4% (32 cases, and 1 with no value); Young's modulus 14% low and 20% (32 cases); index 7% high and 11% (18 cases); dielectric constant κ 4% high and 24% (8 cases, and 2 with no value); Tauc gap 22% low and 29% (27 cases). Over amorphous materials of all sorts, they were 1% high and 2% for 50 bond lengths, and 1% high and 13% for 53 coordination numbers. Between like materials the Tauc gap did no better than predicting no change. There were too few cases to judge dielectric constant κ. No formation energy or thermal conductivity was compared.", "properties": {"density": {"bar": "met", "least_change_taken_as_resolved": "10%"}, "Young's modulus": {"bar": "missed, with an error in a change of 20%, against a bar of 13% and 44% for predicting no change", "least_change_taken_as_resolved": "22%"}, "refractive index": {"bar": "missed, with an error in a change of 11%, against a bar of 3.5% and 22% for predicting no change", "least_change_taken_as_resolved": "13%"}, "mean bond length": {"bar": "missed, with an error in a change of 2.7% among films, against a bar of 2% and 22% for predicting no change", "least_change_taken_as_resolved": "4%"}, "mean coordination number": {"bar": "missed, with an error in a change of 13% (15% among films), against a bar of 10% and 69% for predicting no change", "least_change_taken_as_resolved": "17%"}}, "failed": {"Tauc gap, between like materials": "an error in a change of 29%, against a bar of 9% and 24% for predicting no change"}}, "atoms_in_the_cell": {"Se": 88, "Si": 12}, "density_g_per_cm3": 3.933, "youngs_modulus_gpa": 13.295, "mean_coordination": 2.24, "mean_bond_length_angstrom": 2.33, "formation_energy_ev_per_atom": -0.087, "bulk_modulus_gpa": 10.478, "shear_modulus_gpa": 5.159, "failures": [], "structure_from_the_learned_potential": {"cubic_cell_side_angstrom": 14.605, "positions_angstrom": {"Se": [[1.296, 8.221, 6.772], [8.481, 9.891, 2.436], [8.466, 11.701, 6.594], [8.706, 13.705, 5.461], [0.682, 9.301, 14.066], [7.878, 2.864, 5.445], [5.974, 14.184, 2.835], [14.275, 5.124, 5.221], [11.142, 0.967, 11.927], [4.247, 7.967, 1.003], [4.554, 12.112, 6.331], [5.162, 8.663, 7.718], [2.908, 11.444, 9.206], [2.913, 2.714, 6.167], [11.575, 3.016, 6.808], [11.005, 4.667, 12.678], [13.03, 9.451, 8.468], [4.09, 9.797, 14.225], [12.204, 3.044, 1.418], [4.416, 1.071, 5.534], [8.138, 5.29, 7.945], [7.084, 8.961, 8.998], [12.999, 6.347, 14.47], [10.696, 10.794, 6.711], [4.198, 2.308, 13.437], [0.165, 7.477, 0.981], [1.619, 5.965, 6.189], [10.263, 7.019, 9.874], [5.403, 10.846, 4.519], [11.92, 0.716, 6.788], [2.923, 3.017, 8.545], [9.143, 3.625, 13.67], [0.477, 8.234, 8.961], [6.439, 4.277, 6.615], [13.654, 8.907, 12.371], [4.449, 6.406, 8.061], [4.299, 4.551, 1.556], [11.349, 14.288, 0.793], [2.822, 8.524, 2.822], [2.539, 5.189, 10.932], [5.635, 11.334, 0.508], [2.557, 14.459, 11.192], [11.202, 6.999, 2.852], [6.591, 1.692, 1.855], [7.481, 0.449, 12.154], [2.521, 14.107, 0.568], [14.442, 2.779, 2.221], [0.184, 11.587, 2.163], [8.346, 8.121, 5.304], [2.667, 13.775, 8.912], [13.675, 13.796, 9.787], [11.268, 12.353, 2.136], [1.295, 11.02, 10.947], [5.888, 11.792, 11.414], [0.376, 4.917, 2.952], [9.045, 4.55, 1.218], [8.727, 12.489, 14.051], [7.969, 6.67, 1.125], [6.858, 0.36, 8.642], [4.357, 8.735, 4.571], [11.564, 9.093, 10.169], [10.835, 1.43, 2.36], [14.157, 4.471, 9.113], [8.961, 1.443, 8.848], [2.24, 5.643, 13.259], [0.836, 2.425, 9.347], [14.469, 12.03, 4.411], [14.253, 14.412, 4.095], [5.934, 1.315, 10.548], [7.57, 9.025, 12.648], [14.421, 13.361, 13.45], [12.029, 3.588, 9.047], [3.06, 13.688, 5.469], [13.791, 6.571, 12.261], [10.771, 9.282, 14.531], [6.286, 5.43, 10.962], [9.235, 4.552, 4.428], [11.939, 9.019, 3.868], [8.139, 13.392, 3.159], [11.233, 6.899, 6.775], [12.473, 12.111, 12.873], [6.005, 5.726, 13.295], [2.853, 1.217, 2.194], [14.218, 0.561, 6.262], [9.831, 6.654, 12.105], [2.454, 12.11, 1.749], [3.991, 8.556, 11.134], [9.992, 12.719, 10.23]], "Si": [[9.318, 0.253, 10.77], [6.076, 9.544, 10.99], [10.51, 8.776, 5.636], [9.19, 6.144, 6.116], [4.137, 4.558, 13.881], [4.36, 6.461, 10.355], [11.89, 13.537, 11.177], [0.67, 13.185, 11.332], [7.007, 11.148, 13.311], [9.757, 11.066, 0.942], [9.66, 8.131, 1.565], [4.54, 2.31, 1.106]]}}, "structure_relaxed_by_dft": {"cubic_cell_side_angstrom": 14.543, "positions_angstrom": {"Se": [[0.809, 8.275, 6.287], [8.493, 9.897, 2.467], [8.369, 11.746, 6.522], [8.588, 13.811, 5.504], [0.844, 9.026, 13.792], [8.147, 2.955, 5.637], [6.065, 14.267, 2.812], [14.279, 4.694, 5.558], [11.089, 0.941, 11.705], [4.169, 7.949, 1.059], [4.812, 11.967, 6.312], [5.303, 8.859, 7.833], [3.14, 11.543, 9.371], [2.47, 2.421, 5.925], [11.627, 2.16, 5.916], [10.929, 4.547, 12.75], [12.814, 9.733, 8.587], [3.902, 9.995, 14.526], [12.305, 3.05, 1.488], [4.222, 0.948, 5.615], [8.083, 5.496, 8.013], [7.153, 9.019, 9.241], [13.001, 6.263, 14.481], [10.594, 10.927, 6.827], [4.29, 2.158, 13.536], [0.195, 7.479, 0.99], [1.439, 6.011, 6.447], [10.403, 6.62, 9.701], [5.543, 10.793, 4.406], [11.908, 14.429, 6.364], [2.443, 3.042, 8.245], [9.122, 3.549, 13.832], [0.535, 9.009, 8.488], [6.537, 4.36, 6.555], [13.705, 8.678, 12.206], [4.424, 6.639, 8.015], [4.161, 4.66, 1.487], [11.396, 14.255, 0.875], [2.972, 8.302, 3.055], [2.378, 5.333, 10.722], [5.641, 11.387, 0.755], [2.31, 0.105, 11.011], [11.247, 7.068, 2.947], [6.459, 2.054, 2.329], [7.434, 0.558, 12.082], [1.658, 0.195, 0.729], [14.543, 2.822, 2.329], [0.401, 11.435, 1.72], [8.407, 8.186, 5.342], [2.624, 13.768, 8.812], [13.47, 13.471, 9.561], [11.395, 12.281, 2.158], [1.437, 11.073, 11.011], [5.884, 11.828, 11.602], [0.451, 4.887, 3.253], [9.107, 4.569, 1.415], [8.753, 12.508, 14.105], [7.998, 6.651, 1.203], [6.665, 0.303, 8.601], [4.694, 8.612, 4.6], [11.444, 8.784, 10.207], [10.957, 1.446, 2.484], [13.489, 4.196, 8.634], [8.788, 1.377, 8.68], [2.224, 5.419, 13.103], [0.431, 2.412, 9.234], [0.446, 11.677, 4.026], [0.147, 14.058, 4.1], [5.794, 1.296, 10.502], [7.481, 8.995, 12.872], [14.129, 13.538, 13.191], [11.479, 3.148, 8.065], [3.098, 13.351, 5.481], [13.739, 6.315, 12.247], [10.822, 9.259, 14.515], [6.16, 5.521, 10.85], [9.516, 4.624, 4.625], [11.949, 9.135, 3.873], [8.242, 13.539, 3.148], [11.37, 7.076, 6.804], [12.332, 12.052, 12.781], [6.024, 5.624, 13.215], [2.992, 1.127, 2.445], [14.254, 14.236, 6.365], [9.713, 6.433, 11.912], [2.358, 12.481, 0.938], [3.946, 8.639, 11.267], [9.77, 12.603, 10.14]], "Si": [[9.197, 0.246, 10.628], [6.052, 9.58, 11.183], [10.539, 8.922, 5.685], [9.303, 6.272, 6.241], [4.169, 4.441, 13.752], [4.239, 6.604, 10.307], [11.707, 13.388, 11.031], [0.559, 13.192, 11.149], [7.003, 11.151, 13.483], [9.816, 11.049, 0.991], [9.683, 8.135, 1.621], [4.491, 2.398, 1.267]]}}, "run_times": ["melt and quench on a learned NEP in LAMMPS, and an anneal on PET-MAD-S 1.6, 6 runs (100 atoms): 655 to 764 s each on 4 vCPUs (Intel Xeon).", "r²SCAN+rVV10 relaxation in VASP, 6 runs (100 atoms): 822 to 2,008 s each on 16 vCPUs (AMD EPYC, Intel Xeon).", "r²SCAN response to a field in VASP, 2 runs (100 atoms): 2,092 to 2,175 s each on 16 vCPUs (AMD EPYC).", "r²SCAN+rVV10 force constants in VASP, 2 runs (100 atoms): 426 to 618 s each on 16 vCPUs (AMD EPYC).", "r²SCAN+rVV10 elastic constants in VASP, 6 runs (100 atoms): 763 to 1,428 s each on 16 vCPUs (AMD EPYC, Intel Xeon).", "HSE06 levels in VASP, 4 runs (100 atoms): 148 to 1,262 s each on 16 vCPUs (AMD EPYC, Intel Xeon).", "r²SCAN optical spectrum in VASP, 4 runs (100 atoms): 400 to 728 s each on 16 vCPUs (AMD EPYC, Intel Xeon).", "r²SCAN response to a field in VASP, with no result, 2 runs: 80 to 3,071 s each on 16 vCPUs (Intel Xeon)."]}